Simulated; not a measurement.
{"formula": "V8N", "space_group": "P4_2/mnm", "property": "dilute substitutional solute", "of": {"solute": "Hf", "on_the_site_of": "V"}, "method": {"name": "r²SCAN supercell, relaxed in a fixed cell and corrected for its strain", "program": "dft", "known_error": "In pure non-magnetic metals, plain r²SCAN missed 22 measured heats of solution by 0.13 eV on average and up to 0.5, 32 changes of volume by 0.6 Å³ and up to 3.8, with transition metals' the worst, and 18 bindings with a vacancy by 0.07 eV and up to 0.2, and all three heats at saturation were 0.3 to 0.7 eV too high; no compound was checked."}, "notes": ["One atom of Hf took the place of one of V in a supercell of 72 atoms that repeats every 10.5 Å, and the atoms were relaxed in the fixed cell. Each of three unlike sites was calculated.", "An element's sites are numbered in the order in which the structure lists them."], "values": {"replaces": "V", "site": ["V", "4f", 0.3877, 0.3877, 0], "heat_of_solution_from_its_element_eV": 0.4, "chemical_potential_of_the_replaced_atom_for_that_heat_from_its_element_eV": -0.03, "heat_of_solution_at_saturation_eV": 1.05, "change_of_volume_Å3_per_solute_atom": 8.0}, "structure": {"cell": {"a": 8.678, "c": 2.959}, "sites": [["V", "4f", 0.1569, 0.1569, 0], ["V", "4f", 0.3877, 0.3877, 0], ["V", "8i", 0.1149, 0.6268, 0], ["N", "2a", 0, 0, 0]], "relaxed_in": "r²SCAN", "starting_structure": "a calculated one from the Materials Project"}, "ground_state": {"method": "r²SCAN", "program": "dft", "energy_above_hull_meV_per_atom": 0, "magnetic_order": "none"}, "notes_on_the_results": {"notes": ["Its heat of solution on V2 is 0.40 eV, counted from hcp Hf (space group P6_3/mmc). That is for the growth of the host that favours the solute most, with a chemical potential, counted from the element at 0 K, of −0.03 eV for V, in equilibrium with solid V₂N from the Materials Project. The heat would be 1.16 eV on V3 and 1.27 eV on V1. At saturation the heat on V2 is 1.05 eV, with chemical potentials, counted from the elements at 0 K, of −0.62 eV for Hf and 0.00 eV for V, in equilibrium with elemental V and solid HfVN (structure by analogy). That heat depends on how stable solid HfVN really is, for which only a predicted structure was used. The higher the heat at saturation, the less dissolves there. The other elements' sites weren't calculated, and may be cheaper.", "With the Hf on V2, relaxing moves the nearest atoms: 2 N by 0.08 Å outwards. The Hf ends 0.06 Å off the site, and as nearest neighbours has 2 N at 2.14 Å. By the cell's stress and the host's bulk modulus, each atom of Hf would swell the crystal by 8.0 Å³, or 65% of a mean atom's volume. For the fixed cell's strain, 0.03 eV has been taken off its energy there. For a large misfit, larger cells changed the heats by up to 0.2 eV in our three tests, and may change them by more. This state has no moments, and no run started with one on the solute.", "On V3 the Hf would change the volume by +7.7 Å³, and has 12 V at 2.61 to 3.03 Å. On V1 it would change the volume by +8.3 Å³, and has 1 N at 2.08 Å.", "No site between the atoms was calculated. Each cell was relaxed again after the Hf had been pushed 0.3 Å off its place, so that no symmetry could hold it. That gained no more than 0.02 eV. A lower form may still have been missed. Zero-point motion and the entropy of vibrations are left out."]}, "run_times": {"this_property": ["Choice of a supercell: 2 s on 16 vCPUs (Intel Xeon).", "r²SCAN single point, 9 runs: from 13 s (18 atoms, 768 k-points) to 3.9 min (72 atoms, 192 k-points) on 16 vCPUs (AMD EPYC), summing to 18 min.", "r²SCAN relaxation in a fixed cell, 9 runs (72 atoms, 3×3×3 k-mesh): from 64 s (4 steps) to 2.5 min (6 steps) on 16 vCPUs (AMD EPYC), summing to 15 min.", "Together these used 8.7 vCPU-hours.", "Its runs, timed or not, include those on the perfect crystal, but not any shared ones behind its elements' energies and its competing phases."]}}